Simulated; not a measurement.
{"formula": "Ba3V2O8", "space_group": "R-3m", "property": "relaxed structure and ground state", "method": {"name": "PBE", "program": "VASP 6.6.1", "in_general": "The crystal is relaxed with density functional theory in VASP, a plane-wave PAW code, using PBE, a GGA functional, with spin. DFT starts from a learned potential's guess (PET-MAD or PET-OMat) where that lies near the starting structure, and from the starting structure too where the guess goes far. A few collinear magnetic orders are tried wherever a moment survives, and the relaxation keeps the starting symmetry unless such an order lowers it. All this is at 0 K, for perfectly ordered crystals, without zero-point energy, spin–orbit coupling, a Hubbard U or long-range dispersion forces. VASP gives the energies, forces and stresses, and our own optimiser moves the atoms and the cell, with the stress corrected for the finite cutoff."}, "structure": {"cell": {"a": 5.855, "c": 21.413}, "sites": [["Ba", "3a", 0, 0, 0], ["Ba", "6c", 0, 0, 0.2054], ["V", "6c", 0, 0, 0.4071], ["O", "6c", 0, 0, 0.3273], ["O", "18h", 0.1608, 0.8392, 0.566]], "relaxed_in": "PBE", "starting_structure": "a measured one from the Crystallography Open Database", "before_relaxation": {"space_group": "R-3m", "cell": {"a": 5.773, "c": 21.339}, "sites": [["Ba", "3a", 0, 0, 0], ["Ba", "6c", 0, 0, 0.2051], ["V", "6c", 0, 0, 0.4073], ["O", "6c", 0, 0, 0.3282], ["O", "18h", 0.1616, 0.8384, 0.5655]]}}, "values": {"volume_Å3_per_atom": 16.3, "density_g_per_cm3": 5.03, "formation_energy_eV_per_atom": -2.897, "band_gap_eV": 3.7, "least_direct_gap_eV": 3.86, "magnetic_order": "none"}, "measured": ["Measured at an unlisted temperature: a = 5.773 Å and c = 21.339 Å (Solid State Sciences 10, 370, 2008; COD 9017819). The relaxed volume is 3.2% larger. In the measured cell, the relaxed fractional coordinates put every atom within 0.02 Å of its measured place."], "notes_on_the_results": {"notes": ["Relaxed Ba₃V₂O₈: space group R-3m, 13 atoms in the primitive cell, 16.30 Å³ per atom, 5.03 g/cm³", "Neighbours: Ba1 has 12 O (6 at 2.78 and 6 at 3.38 Å). Ba2 has 10 O (1 at 2.61, 3 at 2.84 and 6 at 2.99 Å). V has 4 O (1 at 1.71 and 3 at 1.73 Å) [VO₄ tetrahedron]. O1 has 1 V at 1.71 Å and 4 Ba (1 at 2.61 and 3 at 3.38 Å). O2 has 1 V at 1.73 Å and 4 Ba (1 at 2.78, 1 at 2.84 and 2 at 2.99 Å). The shortest Ba–V distance is 3.57 Å, Ba–Ba 3.77 Å and V–V 3.98 Å.", "Formation energy: −2.897 eV per atom, from bcc Ba (space group Im-3m), bcc V (space group Im-3m) and O₂ molecules.", "Magnetism: no moments survive from a start with parallel spins.", "Band gap (PBE): 3.70 eV, indirect, from the zone-boundary point k = (0, 0, 1.5) to the zone-boundary point k = (0.5, 0, 0.5). The least direct gap is 3.86 eV, at the zone-boundary point k = (0.5, 0, 0.5). Here k is in the reciprocal axes of the conventional cell."]}, "run_times": {"this_calculation": ["VASP, PBE single point, 2 runs (13 atoms): 33 s (25 k-points, spin-polarised, light settings) and 50 s (108 k-points) on 16 vCPUs (Intel Xeon).", "The learned potential PET-OMat, finite-difference Hessian to precondition DFT's relaxation (13 atoms): 17 s on 4 vCPUs (AMD EPYC).", "VASP, PBE relaxation (13 atoms, 25 k-points, 2 steps): 44 s on 16 vCPUs (AMD EPYC).", "VASP, PBE single point with band energies (13 atoms, 50 k-points, bands at 95 k-points): 3.1 min on 16 vCPUs (AMD EPYC).", "Together these used 84 vCPU-minutes."]}}